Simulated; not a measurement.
{"formula": "C14H8Cd3N10S6", "space_group": "P-1", "property": "spin–orbit splittings at the band edges", "method": {"name": "r²SCAN with spin–orbit coupling", "program": "dft", "known_error": "In our tests on 11 semiconductors with no atom heavier than tellurium, r²SCAN's split-off energies were typically 5% under the measured ones (in Carrier and Wei, arXiv:cond-mat/0403409), while its gaps are usually too narrow, and its spin splittings have had only one test against measurement (Sakano et al., arXiv:1205.3005)."}, "notes": ["The bands, and so the gap, were made self-consistent with spin–orbit coupling, with no atom moved.", "The crystal has an inversion, which with time reversal keeps every level twofold, so no band's spins are split.", "Coordinates of k are in the reciprocal axes of the conventional cell.", "The remaining notes are on the crystal's structure and ground state.", "The gap in r²SCAN+rVV10 is typically 20 to 30% too narrow, by our tests."], "structure": {"cell": {"a": 6.784, "b": 9.188, "c": 10.599, "alpha": 107.84, "beta": 91.27, "gamma": 104.22}, "sites": [["Cd", "1a", 0, 0, 0], ["Cd", "1e", 0.5, 0.5, 0], ["Cd", "1f", 0.5, 0, 0.5], ["C", "2i", 0.1277, 0.2928, 0.2889], ["C", "2i", 0.2127, 0.3683, 0.4198], ["C", "2i", 0.2471, 0.6643, 0.2517], ["C", "2i", 0.2642, 0.0863, 0.2784], ["C", "2i", 0.2621, 0.1377, 0.7741], ["C", "2i", 0.3074, 0.7693, 0.8991], ["C", "2i", 0.3213, 0.2897, 0.4752], ["N", "2i", 0.1525, 0.1514, 0.2187], ["N", "2i", 0.258, 0.882, 0.9607], ["N", "2i", 0.3006, 0.6025, 0.1493], ["N", "2i", 0.3268, 0.0632, 0.6824], ["N", "2i", 0.3473, 0.1493, 0.4043], ["H", "2i", 0.0378, 0.3454, 0.2387], ["H", "2i", 0.193, 0.4828, 0.4764], ["H", "2i", 0.2885, 0.9736, 0.2201], ["H", "2i", 0.3887, 0.338, 0.5782], ["S", "2i", 0.1662, 0.2415, 0.9002], ["S", "2i", 0.1685, 0.7476, 0.3935], ["S", "2i", 0.3728, 0.6129, 0.8095]], "relaxed_in": "r²SCAN+rVV10", "starting_structure": "a measured one from the Crystallography Open Database"}, "values": {"r²SCAN_gap_without_the_coupling_eV": 2.79, "r²SCAN_gap_with_the_coupling_eV": 2.79, "valence_top_at": "near k = (−0.5, 0.08, 0.25)", "conduction_bottom_at": "zone-boundary point k = (0.5, −0.5, 0.5)", "valence_spin_splitting_meV": 0, "valence_spin_splitting_coefficient_α_eV_Å": 0, "conduction_spin_splitting_meV": 0, "conduction_spin_splitting_coefficient_α_eV_Å": 0}, "ground_state": {"method": "r²SCAN+rVV10", "program": "dft", "energy_above_hull_meV_per_atom": 264, "magnetic_order": "none"}, "notes_on_the_results": {"notes": ["Without the coupling, neither edge is a threefold level that lies clear of the other bands, so no split-off energy is given."]}, "run_times": {"this_property": ["r²SCAN single point, 2 runs (41 atoms): 14 s (24 k-points) and 31 s (72 k-points) on 16 vCPUs (AMD EPYC).", "r²SCAN single point with band energies, 3 runs (41 atoms, 24 k-points): from 15 s (bands at 30 k-points) to 49 s (bands at 86 k-points) on 16 vCPUs (AMD EPYC), summing to 86 s.", "r²SCAN+SOC single point with band energies (41 atoms, 24 k-points, with a search for the band edges over many further k-points): 41 s on 16 vCPUs (AMD EPYC).", "Together these used 46 vCPU-minutes."]}}